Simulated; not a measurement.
{"reaction": "PEt → P + Et", "what": "Loss of Et from ethylphosphorus as a radical, in the gas", "ligands": {"Et": "ethyl"}, "about": "Each species is calculated as one uncharged molecule in vacuum, in its lowest form found, whatever its form in a real solid, liquid or vapour. Molecules are chosen to fill series, and some have never been made.", "series": ["Loss of Et from MEt as a radical, in the gas", "Loss of X from PX as a radical, in the gas", "Loss of Et from PEtₙ as a radical, in the gas"], "method": {"program": "The DFT code, in Gaussian basis sets, with all electrons and scalar relativity (X2C).", "structures": "Shapes, conformers and spins were searched with the learned potential OrbMol-v2. The lowest few of each spin were then relaxed in PBE0-D3(BJ), which also gave the harmonic vibrations. That used x2c-TZVPPall on C and H, and the energies' basis on other atoms.", "energies": "Single points on those structures, each with a search for lower electronic states, in x2c-TZVPPall (quadruple zeta from K on) with added diffuse functions, and with no counterpoise correction. Open shells are unrestricted, and so is a singlet where that lowers it. Each species has the spin that is lowest in ωB97M-V, which is the main method. ωB97M(2) is a double hybrid.", "CCSD(T)": "On restricted Hartree–Fock orbitals, in x2c-TZVPPall, plus MP2's change on going to x2c-QZVPPall with added diffuse functions. Hf to Hg instead have cc-pwCVTZ-PP and cc-pwCVQZ-PP, with core potentials. The valence is correlated, with any shells just under it, and the rest is frozen. It isn't extrapolated to a complete basis.", "thermal_terms": "An ideal gas at 1 bar, of rigid rotors with PBE0-D3(BJ)'s unscaled harmonic vibrations. The entropy of modes under about 100 cm⁻¹ is damped by Grimme's formula. Only one conformer counts, so entropies and free energies of floppy molecules are rough. All the methods share these terms, and the spin–orbit shift.", "charges_and_bond_orders": "Intrinsic charges and spin populations come from the DFT code's own form of intrinsic atomic orbitals, and bond orders are Wiberg–Mayer indices in similar orbitals.", "spin_orbit_coupling": "Only degenerate radicals' first-order lowering is counted, from their PBE0 orbitals, or for a free atom from the DFT code's built-in PBE atom."}, "check_against_measurements": "On 36 measured main-group bond enthalpies (nearly all to H, halogens or alkyls, and none of them to Ga or In), ωB97M-V is off by a mean of 10 kJ/mol (3.1%), and passes the marks that were set beforehand. Its changes between like molecules are 18% off, and 40 of the 40 clear ones have the right sign. The other methods' mean errors are PBE0-D3(BJ) 4.7% on 39, r²SCAN-D4 5.4% on 39, ωB97M(2) 3.3%, CCSD(T) 3.3% on 38. Cases that the two ωB97M functionals were probably fitted to don't count for those.", "check_of_the_search": "Of 139 random reactions that were searched again, with 2.5 times the effort and other random starts, 0 of 263 species and 2 of 32 saddles came out over 4 kJ/mol lower. The largest fall in a barrier was 41 kJ/mol (13%). The reaction enthalpies moved by a mean of 0.1 kJ/mol (0.04%). That leaves out 1 whose repeat hadn't ended.", "products_less_reactants": {"enthalpy_at_298_K_kJ_per_mol": {"ωB97M-V": 261.8, "PBE0-D3(BJ)": 262.7, "r²SCAN-D4": 249.4, "ωB97M(2)": 252.9, "CCSD(T)": 244.9}, "agreement": "The 5 values agree on its sign. They span 18 kJ/mol, or 7% of ωB97M-V's.", "its_parts_kJ_per_mol": {"ωB97M-V electronic energy": 271.1, "spin–orbit shift": 0.0, "PBE0-D3(BJ) zero-point energy": -14.8, "heating to 298 K": 5.5}, "PBE0-D3(BJ)_entropy_at_298_K_J_per_mol_K": 132, "ωB97M-V_Gibbs_energy_at_1_bar_kJ_per_mol": {"298 K": 222, "500 K": 196, "700 K": 169}, "D3(BJ)_dispersion's_part_of_PBE0's_value_kJ_per_mol": 6.0}, "the_broken_bond_in_PBE0-D3(BJ)": {"ligand": "Et", "distances_Å": {"P–C": 1.84}, "bond_order": 1.04, "relaxed_force_constant_N_per_m": 273, "ligand's_intrinsic_charge_e": -0.13, "ligand's_Bader_charge_e": -0.47, "electronic_energy_to_part_the_unrelaxed_fragments_kJ_per_mol": 306, "their_relaxation_afterwards_kJ_per_mol": {"the rest": 0, "the ligand": -35}}, "ceilings_on_the_rate": {"method": "A rough ceiling, as no path was searched: the equilibrium constant, times the rate at which the two products would rejoin if every collision of hard spheres 5 Å across did so, and at most kT/h. A barrier to rejoining, a change of spin or the need to line up makes the real rate lower, perhaps by powers of ten. It's the forward rate alone, in the high-pressure limit, so a small molecule at a reactor's pressure can be far slower, and a surface far faster. The rates aren't checked against measurements, and an error of 10 kJ/mol changes one 8-fold at 300 °C. The methods share their entropies, whose error can be tenfold too, and isn't in the spread.", "200 °C": {"log10_of_the_rate_per_s": {"ωB97M-V": -12.0, "PBE0-D3(BJ)": -12.1, "r²SCAN-D4": -10.6, "ωB97M(2)": -11.0, "CCSD(T)": -10.1}, "spread_across_methods_in_powers_of_ten": 2.0, "in_ωB97M-V": {"set_by": "the products' parting", "ΔH_kJ_per_mol": 263, "log10_of_the_prefactor_of_exp(−ΔH/RT)_per_s": 17.1}}, "300 °C": {"log10_of_the_rate_per_s": {"ωB97M-V": -7.0, "PBE0-D3(BJ)": -7.1, "r²SCAN-D4": -5.8, "ωB97M(2)": -6.2, "CCSD(T)": -5.4}, "spread_across_methods_in_powers_of_ten": 1.6, "in_ωB97M-V": {"set_by": "the products' parting", "ΔH_kJ_per_mol": 264, "log10_of_the_prefactor_of_exp(−ΔH/RT)_per_s": 17.1}}, "400 °C": {"log10_of_the_rate_per_s": {"ωB97M-V": -3.4, "PBE0-D3(BJ)": -3.5, "r²SCAN-D4": -2.5, "ωB97M(2)": -2.8, "CCSD(T)": -2.1}, "spread_across_methods_in_powers_of_ten": 1.4, "in_ωB97M-V": {"set_by": "the products' parting", "ΔH_kJ_per_mol": 264, "log10_of_the_prefactor_of_exp(−ΔH/RT)_per_s": 17.1}}}, "species": [{"species": "PEt", "name": "ethylphosphorus", "formula": "C2H5P", "spin": "triplet", "⟨S²⟩_in_ωB97M-V": 2.004, "spins_tried": ["singlet", "triplet"], "starts_relaxed": {"by the learned potential": 34, "by DFT, until clearly higher": 6}, "in_PBE0-D3(BJ)": {"bonds_to_the_centre": [{"ligand": "Et", "count": 1, "distances_Å": {"P–C": 1.84}, "bond_order": 1.04, "relaxed_force_constant_N_per_m": 273, "ligand's_intrinsic_charge_e": -0.13}], "centre's_charge_e": {"intrinsic": 0.13, "Bader": 0.47}, "centre's_intrinsic_spin_population": 1.96, "dipole_moment_D": 1.56, "highest_filled_level_eV": -6.52, "orbital_gap_eV": 4.19, "zero_point_energy_kJ_per_mol": 170.6, "entropy_at_298_K_J_per_mol_K": 287, "strongest_harmonic_infrared_bands_[cm⁻¹,km/mol]": [[666, 15], [1491, 13], [3047, 28], [3119, 18], [3129, 19]], "atoms_Å": "P 0.000 0.000 0.000; C 2.368 -1.361 0.701; C 1.836 -0.059 0.110; H 2.066 -2.219 0.098; H 3.460 -1.349 0.746; H 1.992 -1.518 1.713; H 2.165 0.796 0.711; H 2.240 0.099 -0.895"}}, {"species": "P", "name": "phosphorus atom", "formula": "P", "spin": "quartet", "⟨S²⟩_in_ωB97M-V": 3.75, "spins_tried": ["doublet", "quartet"], "electronic_energies_of_other_low_spins_over_this_one_kJ_per_mol": {"broken-symmetry doublet (a mixture of spins, with ⟨S²⟩ = 1.76 in ωB97M-V)": {"ωB97M-V": 79.4, "PBE0-D3(BJ)": 63.1, "r²SCAN-D4": 58.7, "ωB97M(2)": 92.9}}, "in_PBE0-D3(BJ)": {"centre's_intrinsic_spin_population": 3.0, "dipole_moment_D": 0.0, "highest_filled_level_eV": -7.52, "orbital_gap_eV": 4.86, "zero_point_energy_kJ_per_mol": 0.0, "entropy_at_298_K_J_per_mol_K": 163, "atoms_Å": "P 0.000 0.000 0.000"}}, {"species": "Et", "name": "ethyl radical", "formula": "C2H5", "smiles": "[CH2]C", "spin": "doublet", "⟨S²⟩_in_ωB97M-V": 0.753}], "run_times": ["search over shapes, conformers and spins, with the learned potential OrbMol-v2, 2 runs (7 to 8 atoms): 11 to 14 s each on 4 vCPUs (AMD EPYC, Intel Xeon).", "PBE0-D3(BJ) relaxations and vibrations, in the DFT code, 3 runs (1 to 8 atoms): 12 to 65 s each on 4 vCPUs (AMD EPYC).", "single points in four functionals, with PBE0's charges and bond orders, in the DFT code, 4 runs (1 to 8 atoms): 9 to 27 s each on 4 vCPUs (AMD EPYC).", "CCSD(T) in a triple-zeta basis, and MP2 in a quadruple-zeta one, in the DFT code (8 atoms): 19 s on 8 vCPUs (AMD EPYC).", "CCSD(T) in a triple-zeta basis, and MP2 in a quadruple-zeta one, in the DFT code, 2 runs (1 to 7 atoms): 5 to 9 s each on 4 vCPUs (AMD EPYC).", "PBE0-D3(BJ) single points of the two unrelaxed fragments, in the DFT code (1 atoms): 4 s on 4 vCPUs (AMD EPYC)."]}